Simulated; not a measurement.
{"title": "SiH₄(g) → SiH₃* + H*, at two top atoms that face each other across a trough (bare In and bare P) on InP(110)", "sort": "dissociative adsorption", "process": "epitaxy on InP from the vapour, or its doping, pretreatment or contamination", "equation": "SiH₄(g) → SiH₃* + H*", "surface": "InP(110): unreconstructed, and the face of cleavage rather than the usual one of growth. It is clean. The site is two top atoms that face each other across a trough (In and P), which are bare. In the equation, * marks a group on the surface.", "molecules": ["silane"], "series": [{"series": "dissociative adsorption, as the site changes (reaction: SiH₄(g) → SiH₃* + H*; crystal: InP; face: (110); cover of the other sites: none)", "what_changes": "the site", "here": "at two top atoms that face each other across a trough (bare In and bare P)"}, {"series": "dissociative adsorption, as the reaction changes (crystal: InP; face: (110); cover of the other sites: none; at two top atoms that face each other across a trough (bare In and bare P))", "what_changes": "the reaction", "here": "SiH₄(g) → SiH₃* + H*"}, {"series": "dissociative adsorption, as the crystal changes (reaction: SiH₄(g) → SiH₃* + H*; face: (110); cover of the other sites: none; site: two top atoms that face each other across a trough)", "what_changes": "the crystal", "here": "InP, at two top atoms that face each other across a trough (bare In and bare P)"}], "method": {"slab": "The slab has 5 atomic layers, and was built at the bulk's r²SCAN+rVV10 lattice constants. Its lowest layer is held, as is the underside's ending of H. The top's reconstruction and cover were chosen, and weren't tested against others. For this record DFT relaxed all but the 24 held atoms of the slab's 72 (In₃₀P₃₀H₁₂), in a periodic cell of 12.49 by 11.77 Å at 90° (1.47 nm²) that is 25 Å high. Any DFT that went into making the slab beforehand, as for its lattice constants, was done in our DFT code, another plane-wave PAW code.", "dft": "Plane-wave PAW DFT in VASP 6.6.1, with a cutoff of 500 eV, a 2×2 mesh of k-points shifted from Γ by 0.5 and 0.5 of a step, Gaussian smearing of 0.02 eV and a dipole correction. Each gas is one molecule in a box, at the same cutoff. The PAW datasets are VASP's H_GW, In_d, P_h and Si, whose projectors are applied in real space on slabs. Structures were converged on r²SCAN+rVV10's own forces, to 0.03 eV/Å unless a doubt says otherwise, by our optimiser, in which a learned potential only chooses the next point. Each energy is then a single point from a fresh start, with its total moment held at a whole number. Where a closed shell on a slab had orbitals that polarise easily, or a narrow gap, a start with opposed moments was tried too, and a triplet if that won, if the gap was narrow or, in r²SCAN+rVV10, if one atom had filled and empty levels close together. A molecule with a small gap was tried at other total moments. Other methods began from r²SCAN+rVV10's moments, and on a slab kept an open shell's total. The lowest state is given, and that search can miss a lower one. The values in HSE06-D3(BJ), rev-vdW-DF2 and RPBE are such single points on r²SCAN+rVV10's structures, and not those methods' own minima or saddles. RPBE has no dispersion term, so can put a state that dispersion binds, as it does a large adsorbed molecule, far too high. Short launches in RPBE start each run, seed its spins, and print the charges of r²SCAN+rVV10's orbitals, which they then hold still. Their energies and forces, of which VASP can warn, aren't used.", "search": "Paths were searched with the potential PET-MAD (PET-MAD-S 1.6, learned from r²SCAN without spin), with D3(BJ) added. From 2 choices of reacting atoms it relaxed 96 poses with the bonds half made, tried to climb from 5 of them to saddles, and drove the bonds from 10 other starts, and found 13 paths, repeats included. The choices were of these sorts: SiH₃ goes to the In atom and H to the P atom; SiH₃ goes to the P atom and H to the In atom. 3 of the lowest paths were then tried in DFT. The record gives one that runs downhill from the gas if there is one, and otherwise the lowest, preferring those without side reactions. Each saddle has a negative curvature in DFT, and was followed down on both sides. A lower path, or another reaction altogether, may exist. Any barrier between the gas and the path's start wasn't searched for in DFT.", "zero_point_terms": "They are harmonic, from the vibrations of 13 atoms at and around the reacting bonds, with all the others held. Each is for r²SCAN+rVV10's own states, and needn't suit a method whose value is between others. DFT's are from central differences of 0.03 Å, which soften the turning of an X–H, so that a free H₂'s or HF's reads up to about 200i cm⁻¹. "}, "known_errors": ["This sort of step missed our check against measurements. Against 3 measured activation energies of hydrides' and HCl's sticking on Si(001) and Ge(001), with zero-point terms added and the lowest of our mechanisms for each, r²SCAN+rVV10 was off by 0.33 eV on average (98% of their mean size), and too low in each. On the same structures the error was 0.26 eV (77%) in HSE06-D3(BJ), 0.21 eV (62%) in rev-vdW-DF2, 0.19 eV (57%) in RPBE. An apparent activation energy of sticking is only a rough measure of the saddle's energy from the gas. These checks, and any counts of repeated searches, are from calculations in our DFT code, another code. On our DFT code's structures for 81 cases, VASP's barriers and energies differed from that code's by a mean 0.016 eV in r²SCAN+rVV10 (1.4% of their mean size), by 0.009 eV or less in HSE06-D3(BJ) and RPBE (under 1%), and by 0.031 eV in rev-vdW-DF2 (3%). In the 38 quickest of 64 cases that were repeated whole, r²SCAN+rVV10's values differed by a median 0.013 eV (1%). But three of those searches ended with another path or site, and had values up to fourfold, or 1.5 eV, apart.", "In 94 random steps of this kind, a second search with two to four times the tries found a path more than 0.1 eV lower, or one with no barrier, in 6, where barriers averaged 1.0 eV. Six slower ones hadn't ended, and neither search can find a mechanism that wasn't among its routes.", "In our DFT code, a finer k-mesh moved barriers and reaction energies by under 0.01 eV on average (under 1%), and by 0.17 eV at most.", "Energies are electronic ones, extrapolated to no smearing, with no zero-point, thermal or entropy terms and no spin–orbit coupling. They hold for this slab and coverage, and the slab's size wasn't varied for this case."], "reacting_bonds": {"site_and_mechanism": "SiH₃ goes to the P atom and H to the In atom", "bonds_to_form": ["Si73–P10", "H74–In8"], "bonds_to_break": ["Si73–H74"]}, "outcome": "One saddle was found on the path.", "values": [{"quantity": "barrier", "definition": "The energy of the saddle less that of the path's start.", "eV": {"r²SCAN+rVV10": 0.4, "HSE06-D3(BJ)": 0.32, "rev-vdW-DF2": 0.44, "RPBE": 0.7}, "agreement": "The slab's 3 methods with dispersion span 0.12 eV, or 30% of r²SCAN+rVV10's value.", "zero_point_term_to_add_eV": {"r²SCAN+rVV10": -0.02}}, {"quantity": "saddle's energy from the gas", "definition": "The energy of the saddle less that of the reactants apart. It's negative where the saddle lies below the gas's level.", "eV": {"r²SCAN+rVV10": 0.04, "HSE06-D3(BJ)": -0.13, "rev-vdW-DF2": 0.12, "RPBE": 0.8}, "agreement": "The slab's 3 methods with dispersion disagree on the sign, and span 0.25 eV. RPBE, without dispersion, has the same sign as r²SCAN+rVV10.", "zero_point_term_to_add_eV": {"r²SCAN+rVV10": 0.01}}, {"quantity": "reverse barrier", "definition": "The energy of the saddle less that of the path's end.", "eV": {"r²SCAN+rVV10": 0.39, "HSE06-D3(BJ)": 0.35, "rev-vdW-DF2": 0.39, "RPBE": 0.55}, "agreement": "The slab's 3 methods with dispersion span 0.04 eV, or 10% of r²SCAN+rVV10's value.", "zero_point_term_to_add_eV": {"r²SCAN+rVV10": 0.0}}, {"quantity": "largest rise", "definition": "Each method's own largest rise from one state to a later one, between the reactants and the products, among the states that it calculated. In r²SCAN+rVV10 it's from the path's start to the saddle.", "eV": {"r²SCAN+rVV10": 0.4, "HSE06-D3(BJ)": 0.32, "rev-vdW-DF2": 0.44, "RPBE": 0.8}, "agreement": "The slab's 3 methods with dispersion span 0.12 eV, or 30% of r²SCAN+rVV10's value.", "zero_point_term_to_add_eV": {"r²SCAN+rVV10": -0.02}}, {"quantity": "adsorption energy", "definition": "The energy of the path's start less that of the reactants apart. It's negative where the gas binds, before it reacts. Only places near the reacting sites were searched.", "eV": {"r²SCAN+rVV10": -0.36, "HSE06-D3(BJ)": -0.45, "rev-vdW-DF2": -0.32, "RPBE": 0.1}, "agreement": "The slab's 3 methods with dispersion agree on the sign, and span 0.13 eV, or 36% of r²SCAN+rVV10's value. RPBE, without dispersion, has the opposite sign to r²SCAN+rVV10.", "zero_point_term_to_add_eV": {"r²SCAN+rVV10": 0.03}}, {"quantity": "reaction energy", "definition": "The energy of the path's end less that of the reactants apart. It's negative where the step releases energy. The product is the minimum in which this path ends, and may not be the lowest.", "eV": {"r²SCAN+rVV10": -0.34, "HSE06-D3(BJ)": -0.48, "rev-vdW-DF2": -0.27, "RPBE": 0.25}, "agreement": "The slab's 3 methods with dispersion agree on the sign, and span 0.21 eV, or 62% of r²SCAN+rVV10's value. RPBE, without dispersion, has the opposite sign to r²SCAN+rVV10.", "zero_point_term_to_add_eV": {"r²SCAN+rVV10": 0.01}}], "rate_constants": {"about": "log₁₀ of rates in s⁻¹ over one saddle at one site, by harmonic transition-state theory. Each takes its method's energies, and r²SCAN+rVV10's quantum vibrations of the atoms that the zero-point terms cover, with those under 50 cm⁻¹ raised to that. The spread is that of the methods with dispersion. It isn't the whole error, since tunnelling, other paths, anharmonic motion and the other atoms' entropy are left out. None is given where a barrier is too low for the theory, or from a molecule that the method binds by under 3kT. They haven't been checked against measurements, and aren't rates of growth or etching.", "tables": [{"of": "From the gas over the saddle. It's for a free site and an ideal gas at 1 Torr, and holds while adsorbed molecules mostly desorb again. None is given where they would mostly fill the site.", "rates": [{"celsius": 400, "log10_per_second": {"r²SCAN+rVV10": 1.5, "HSE06-D3(BJ)": 2.8, "rev-vdW-DF2": 1.0, "RPBE": -4.2}, "spread_in_decades": 1.8}, {"celsius": 550, "log10_per_second": {"r²SCAN+rVV10": 1.7, "HSE06-D3(BJ)": 2.7, "rev-vdW-DF2": 1.2, "RPBE": -3.0}, "spread_in_decades": 1.5}, {"celsius": 700, "log10_per_second": {"r²SCAN+rVV10": 1.8, "HSE06-D3(BJ)": 2.7, "rev-vdW-DF2": 1.4, "RPBE": -2.1}, "spread_in_decades": 1.3}]}, {"of": "From the path's start over the saddle. The molecule can desorb instead, so this doesn't rank gases by how readily they react.", "rates": [{"celsius": 400, "log10_per_second": {"r²SCAN+rVV10": 8.0, "HSE06-D3(BJ)": 8.6, "rev-vdW-DF2": 7.7, "RPBE": null}, "spread_in_decades": 0.9}, {"celsius": 550, "log10_per_second": {"r²SCAN+rVV10": 8.5, "HSE06-D3(BJ)": 9.0, "rev-vdW-DF2": 8.2, "RPBE": null}, "spread_in_decades": 0.8}, {"celsius": 700, "log10_per_second": {"r²SCAN+rVV10": 8.8, "HSE06-D3(BJ)": 9.2, "rev-vdW-DF2": 8.6, "RPBE": null}, "spread_in_decades": 0.6}]}, {"of": "Backwards from the path's end over the saddle.", "rates": [{"celsius": 400, "log10_per_second": {"r²SCAN+rVV10": 8.8, "HSE06-D3(BJ)": 9.1, "rev-vdW-DF2": 8.8, "RPBE": 7.6}, "spread_in_decades": 0.3}, {"celsius": 550, "log10_per_second": {"r²SCAN+rVV10": 9.3, "HSE06-D3(BJ)": 9.6, "rev-vdW-DF2": 9.3, "RPBE": 8.3}, "spread_in_decades": 0.3}, {"celsius": 700, "log10_per_second": {"r²SCAN+rVV10": 9.7, "HSE06-D3(BJ)": 9.9, "rev-vdW-DF2": 9.7, "RPBE": 8.9}, "spread_in_decades": 0.2}]}]}, "notes": ["HSE06-D3(BJ)'s exact exchange is on VASP's coarser grid (PRECFOCK = Fast). "], "states": {"about": "All of these are r²SCAN+rVV10's, unless a key names another method. An atom's number is its place in the cell, and a bonded neighbour is any atom within about 1.3 times the sum of the covalent radii, which at a saddle can be a mere contact. Energies count from the surface before the step, with any arriving gas far away. An imaginary wavenumber is from DFT's curvature along a direction that the optimiser's model gave, so its size is roughly a lower limit. Stiff vibrations are the harmonic ones above 1300 cm⁻¹, of the atoms around the reacting bonds alone. A slab's gap and edges are those of the whole thin slab at its k-points, surface states and underside included, so they aren't the material's own. Those points omit Γ, so they can overstate even the slab's gap, and serve only to compare states. Where a molecule has no bound empty level, its LUMO is a state of its box. The dipole is the whole cell's, and is positive where its positive end is on top. Bader's charges are from VASP's smooth valence density, in basins that critic2 found, and in tests lay up to 0.23 e from those of our DFT code (about 6% of Si's, and 10% of H's). ", "in_order": [{"state": "the surface before the step", "is": "a minimum", "bonded_neighbours_Å": {"In8": "P5 2.51, P4 2.51, P20 2.52", "P10": "In1 2.51, In2 2.51, In22 2.57"}, "bader_charges_e": {"In8": 0.84, "P10": -0.8}, "gap_eV": {"r²SCAN+rVV10": 1.96, "HSE06-D3(BJ)": 2.37}, "band_edges_from_the_vacuum_eV": {"r²SCAN+rVV10": {"highest_filled": -5.61, "lowest_empty": -3.66}, "HSE06-D3(BJ)": {"highest_filled": -5.83, "lowest_empty": -3.46}}, "dipole_e_Å": -0.01}, {"state": "the arriving gas", "is": "a molecule of SiH₄", "lengths_Å": {"Si73–H74": 1.48}, "stiff_vibrations_per_cm": [2233, 2243, 2243, 2244], "bonded_neighbours_Å": {"Si73": "H75 1.48, H76 1.48, H77 1.48, H74 1.48", "H74": "Si73 1.48"}, "bader_charges_e": {"Si73": 2.61, "H74": -0.66}, "homo_lumo_gap_eV": {"r²SCAN+rVV10": 8.75, "HSE06-D3(BJ)": 9.0}}, {"state": "the path's start", "is": "a minimum", "energy_eV": -0.36, "lengths_Å": {"Si73–P10": 3.76, "H74–In8": 2.33, "Si73–H74": 1.5}, "stiff_vibrations_per_cm": [2104, 2235, 2253, 2265], "bonded_neighbours_Å": {"In8": "P5 2.52, P4 2.52, P20 2.52", "P10": "In2 2.51, In1 2.51, In22 2.57", "Si73": "H76 1.48, H77 1.48, H75 1.48, H74 1.50", "H74": "Si73 1.50"}, "bader_charges_e": {"In8": 0.88, "P10": -0.81, "Si73": 2.58, "H74": -0.67, "sum over the atoms from the gas": 0.0}, "gap_eV": {"r²SCAN+rVV10": 1.98, "HSE06-D3(BJ)": 2.39}, "dipole_e_Å": 0.15}, {"state": "the saddle", "is": "a saddle", "energy_eV": 0.04, "lengths_Å": {"Si73–P10": 2.35, "H74–In8": 1.83, "Si73–H74": 2.04}, "angles_deg": {"H74–Si73–P10": 156, "Si73–H74–In8": 120}, "stiff_vibrations_per_cm": [1391, 2139, 2218, 2249], "bonded_neighbours_Å": {"In8": "H74 1.83, P4 2.55, P5 2.55, P20 2.64", "P10": "Si73 2.35, In2 2.54, In1 2.55, In22 2.64", "Si73": "H76 1.47, H75 1.48, H77 1.49, P10 2.35", "H74": "In8 1.83"}, "bader_charges_e": {"In8": 0.94, "P10": -1.1, "Si73": 2.43, "H74": -0.43, "sum over the atoms from the gas": 0.11}, "gap_eV": {"r²SCAN+rVV10": 1.94, "HSE06-D3(BJ)": 2.37}, "dipole_e_Å": 0.03}, {"state": "the path's end", "is": "a minimum", "energy_eV": -0.34, "lengths_Å": {"Si73–P10": 2.25, "H74–In8": 1.74, "Si73–H74": 3.24}, "stiff_vibrations_per_cm": [1735, 2178, 2217, 2252], "bonded_neighbours_Å": {"In8": "H74 1.74, P5 2.57, P4 2.58, P20 2.62", "P10": "Si73 2.25, In1 2.57, In2 2.57, In22 2.63", "Si73": "H76 1.48, H75 1.48, H77 1.49, P10 2.25", "H74": "In8 1.74"}, "bader_charges_e": {"In8": 0.93, "P10": -1.2, "Si73": 2.46, "H74": -0.35, "sum over the atoms from the gas": 0.22}, "gap_eV": {"r²SCAN+rVV10": 1.89, "HSE06-D3(BJ)": 2.33}, "dipole_e_Å": 0.03}]}, "structures": {"about": "Positions in Å of the reacting groups and the atoms that hold them, with the vacuum along +z. The slab is periodic in its plane, so two bonded atoms may be printed a cell apart. The minima and saddles are r²SCAN+rVV10's.", "the path's start": "In1 -0.01 11.27 15.32; In2 4.17 11.27 15.32; P4 2.08 4.14 15.98; P5 6.24 4.15 15.98; In8 4.16 5.44 15.37; P10 2.08 10.04 15.96; P20 4.16 7.27 13.64; In22 2.09 8.74 13.74; Si73 3.34 7.33 18.26; H74 3.96 7.19 16.89; H75 3.89 6.23 19.09; H76 3.72 8.65 18.79; H77 1.88 7.18 18.11", "the saddle": "In1 -0.16 11.34 15.31; In2 4.33 11.40 15.27; P4 2.05 4.03 15.98; P5 6.24 4.10 16.02; In8 4.12 5.50 15.82; P10 2.11 10.26 15.74; P20 4.14 7.18 13.79; In22 2.12 8.72 13.60; Si73 2.82 8.37 16.94; H74 3.83 6.63 17.24; H75 2.64 8.58 18.40; H76 4.18 8.62 16.45; H77 1.84 7.40 16.38", "the path's end": "In1 -0.23 11.44 15.24; In2 4.36 11.40 15.29; P4 2.13 4.13 16.02; P5 6.23 4.11 15.99; In8 4.19 5.68 15.89; P10 2.05 10.31 15.61; P20 4.17 7.17 13.74; In22 2.12 8.64 13.59; Si73 1.87 9.05 17.47; H74 4.21 6.82 17.20; H75 0.85 9.69 18.34; H76 3.17 9.00 18.15; H77 1.40 7.69 17.09"}, "run_times": ["relaxations with the learned potential PET-MAD and D3(BJ) (72 atoms): 23 s on 8 vCPUs (AMD EPYC).", "search for the step's paths with the learned potential PET-MAD and D3(BJ) (77 atoms): 499 s on 16 vCPUs (AMD EPYC).", "r²SCAN+rVV10 relaxation in VASP, with the learned potential PET-MAD choosing the steps, 2 runs (72 to 77 atoms): 687 to 887 s each on 32 vCPUs (AMD EPYC).", "r²SCAN+rVV10 single point in VASP, after a rough start in RPBE, 5 runs (72 to 77 atoms): 323 to 715 s each on 32 vCPUs (AMD EPYC).", "r²SCAN+rVV10 relaxation of a molecule in VASP, with the learned potential PET-MAD choosing the steps (5 atoms): 106 s on 8 vCPUs (AMD EPYC).", "r²SCAN+rVV10 single point of a molecule in VASP, after a rough start in RPBE (5 atoms): 117 s on 8 vCPUs (AMD EPYC).", "r²SCAN+rVV10 search for saddles and their ends in VASP, with the learned potential PET-MAD choosing the steps (77 atoms): 7,594 s on 32 vCPUs (AMD EPYC).", "rev-vdW-DF2 single point of a molecule in VASP, after a rough start in RPBE (5 atoms): 42 s on 8 vCPUs (AMD EPYC).", "RPBE single point of a molecule in VASP, after a rough start in RPBE (5 atoms): 26 s on 8 vCPUs (AMD EPYC).", "HSE06-D3(BJ) single point of a molecule in VASP, after a rough start in RPBE (5 atoms): 40 s on 8 vCPUs (AMD EPYC).", "rev-vdW-DF2 single point in VASP, after a rough start in RPBE, 4 runs (72 to 77 atoms): 274 to 424 s each on 32 vCPUs (AMD EPYC, Intel Xeon).", "RPBE single point in VASP, after a rough start in RPBE, 4 runs (72 to 77 atoms): 257 to 442 s each on 32 vCPUs (AMD EPYC).", "HSE06-D3(BJ) single point in VASP, after a rough start in RPBE, 4 runs (72 to 77 atoms): 3,450 to 5,019 s each on 32 vCPUs (AMD EPYC, Intel Xeon).", "r²SCAN+rVV10 force constants by finite differences in VASP, 4 runs (72 to 77 atoms): 8,359 to 13,235 s each on 32 vCPUs (AMD EPYC, Intel Xeon).", "r²SCAN+rVV10 force constants by finite differences in VASP (5 atoms): 752 s on 8 vCPUs (AMD EPYC)."]}